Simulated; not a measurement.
{"formula": "ScZr3Zn8", "space_group": "R3m", "property": "relaxed structure and formation energy", "method": {"name": "r²SCAN", "program": "dft", "known_error": "On alloys and other crystals with few anions or none in our tests, it missed measured formation enthalpies by 0.05 eV per atom and volumes by 1.5% on average. Its competing phases and elements may have used any of our builds. Put on one zero, their energies agreed within 0.13 meV per atom in nine of ten, but about one magnetic run in fifty ended in another state."}, "notes": ["A learned potential took the relaxation's first steps, and DFT finished it. No distortion of lower symmetry was looked for, except any that an order of spins or orbitals brings, so the crystal may be unstable against one.", "The hull is built from a list of measured and predicted phases of these elements, in the same method. Most of those were relaxed by a learned potential and then loosely by DFT, which in a few left the potential's cell as it was.", "In our tests the cohesive energies of 22 transition metals missed by 0.4 eV per atom on average, and a compound carries its elements' errors in proportion.", "The states at the Fermi level are averaged over about 0.1 eV.", "A label such as Zr1 counts that element's sites, in the structure's order.", "The formation energy is relative to hcp Sc (ferromagnetic in r²SCAN, unlike the real metal; the moments lower that metal by about 40 meV per Sc atom), ω-Zr (lower in r²SCAN than its usual form) and hcp Zn.", "Our list of phases has no other structure of this formula, so none was compared.", "r²SCAN can give a metal moments that are too large, or that the real one lacks, and can choose the wrong order."], "structure": {"cell": {"a": 5.199, "c": 25.488}, "sites": [["Sc", "3a", 0, 0, 0], ["Zr", "3a", 0, 0, 0.1257], ["Zr", "3a", 0, 0, 0.4991], ["Zr", "3a", 0, 0, 0.6237], ["Zn", "3a", 0, 0, 0.312], ["Zn", "3a", 0, 0, 0.812], ["Zn", "9b", 0.167, 0.833, 0.3952], ["Zn", "9b", 0.1667, 0.8333, 0.8957]], "relaxed_in": "r²SCAN", "before_relaxation": {"source": "a calculated one from the Alexandria database", "space_group": "R3m", "cell": {"a": 5.246, "c": 25.63}, "sites": [["Sc", "3a", 0, 0, 0], ["Zr", "3a", 0, 0, 0.1254], ["Zr", "3a", 0, 0, 0.4995], ["Zr", "3a", 0, 0, 0.624], ["Zn", "3a", 0, 0, 0.312], ["Zn", "3a", 0, 0, 0.8123], ["Zn", "9b", 0.1668, 0.8332, 0.3956], ["Zn", "9b", 0.1668, 0.8332, 0.8955]]}}, "values": {"formation_energy_eV_per_atom": -0.368, "energy_above_hull_meV_per_atom": 15, "cohesive_energy_eV_per_atom": 3.11, "band_gap_eV": 0.0, "states_at_fermi_level_per_eV_per_atom": 0.35, "unenhanced_sommerfeld_coefficient_mJ_per_K2_per_mol_of_atoms": 0.82, "density_g_per_cm3": 7.03, "volume_Å3_per_atom": 16.57, "magnetic_order": "ferromagnetic", "kind_of_order_is_decided_in_this_method": true, "net_moment_μB_per_formula_unit": 4.06, "dimensions_of_bonding": 3, "is_polar": true, "nearest_neighbours_Å": {"Zn–Zn": 2.59, "Zr–Zn": 3.03, "Sc–Zn": 3.04}, "neighbours": {"Sc": "12 Zn (6 at 3.04 and 6 at 3.05 Å) and 4 Zr at 3.20 Å", "Zr1": "12 Zn (3 at 3.03, 3 at 3.04 and 6 at 3.07 Å), 3 Zr at 3.17 Å and 1 Sc at 3.20 Å", "Zr2": "12 Zn (6 at 3.05 and 6 at 3.06 Å) and 4 Zr at 3.17 Å", "Zr3": "12 Zn (6 at 3.03, 3 at 3.05 and 3 at 3.06 Å), 1 Zr at 3.17 Å and 3 Sc at 3.20 Å", "Zn1": "6 Zn (3 at 2.59 and 3 at 2.60 Å), 3 Sc at 3.05 Å and 3 Zr at 3.05 Å [icosahedron]", "Zn2": "6 Zn (3 at 2.60 and 3 at 2.61 Å) and 6 Zr (3 at 3.04 and 3 at 3.05 Å) [icosahedron]", "Zn3": "6 Zn (2 at 2.59 and 4 at 2.60 Å), 2 Sc at 3.04 Å and 4 Zr (1 at 3.05, 1 at 3.06 and 2 at 3.07 Å) [icosahedron]", "Zn4": "6 Zn (1 at 2.59, 4 at 2.60 and 1 at 2.61 Å), 5 Zr (3 at 3.03 and 2 at 3.06 Å) and 1 Sc at 3.05 Å [icosahedron]"}, "lowest_mixture_of_other_formulas": [{"formula": "ZrZn2", "space_group": "Fd-3m", "share_of_atoms": 0.75, "formation_energy_eV_per_atom": -0.374, "structure_is_from": "the Materials Project"}, {"formula": "ScZn2", "space_group": "P6/mmm", "share_of_atoms": 0.25, "formation_energy_eV_per_atom": -0.407, "structure_is_by_analogy": true}], "energy_above_that_mixture_meV_per_atom": 15}, "run_times": {"relaxation_and_ground_state": ["The learned potential PET-MAD, first guess at the structure, which DFT may not use (12 atoms): 15 s on 4 vCPUs (AMD EPYC).", "r²SCAN single point, 10 runs (12 atoms): from 15 s (49 k-points, spin-polarised) to 42 s (256 k-points, spin-polarised, light settings) on 4 vCPUs (AMD EPYC), summing to 5.6 min.", "r²SCAN single point, 28 runs (spin-polarised): from 14 s (24 atoms, 128 k-points, light settings) to 1.7 min (48 atoms, 64 k-points, light settings) on 16 vCPUs (AMD EPYC), summing to 17 min.", "r²SCAN relaxation, 2 runs (spin-polarised): 20 s (12 atoms, 196 k-points, 5 steps) and 59 s (24 atoms, 256 k-points, 4 steps) on 16 vCPUs (AMD EPYC).", "r²SCAN single point with band energies (12 atoms, 512 k-points, bands at 150 k-points, spin-polarised): 43 s on 16 vCPUs (AMD EPYC).", "Together these used 5.5 vCPU-hours."]}}